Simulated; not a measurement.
{"formula": "NdB2C2", "space_group": "P4/mbm", "property": "Seebeck coefficient against doping and temperature", "of": {"carriers": "electrons"}, "method": {"name": "Boltzmann equation at a constant relaxation time, on HSE06's bands without spin–orbit coupling, as our own script fitted them to its levels and r²SCAN's", "program": "Our DFT code and BoltzTraP2 26.3.1", "known_error": "In our tests on five undoped semimetals at 300 K, it had the wrong sign in two, and missed the measured coefficients by 8 to 79 μV/K, while it gave another, Fe₂VAl, a false gap of about 1 eV. In later tests with our DFT code on ScAs and WSi₂, whose bands overlap by over 1 eV, it had the right signs, and missed their small coefficients by up to 7 μV/K. Our only test on a doped crystal whose bands overlap by over 0.1 eV in r²SCAN was Cu₃SbSe₄, which is really a semiconductor, and there it missed measured coefficients by up to 370 μV/K. Those tests were with spin–orbit coupling."}, "notes": ["Each mass is that of one parabolic band with as many electrons and the same conductivity or Seebeck coefficient. Those are of the electrons alone, and count the undoped crystal's own among them.", "The values without an axis are for grains of all orientations side by side.", "While one sign of carrier conducts, the coefficient depends on how the relaxation time changes with energy, and not on its length. The second set of values has scattering in proportion to the density of states, which in doped crystals missed measurements by more, nearly always falling short, and sometimes had the wrong sign. Among undoped semimetals it had the measured sign in CoSi, NbP, NbAs, TaAs and ScAs, but on r²SCAN's bands not in Fe₂VAl.", "Doping only moves the Fermi level in the static crystal's bands, which is crude at 10²¹ per cm³. Phonon drag and polarons are left out, and whether the crystal can be so doped or so heated isn't calculated.", "The remaining notes are on the crystal's structure and ground state.", "Nd is calculated as trivalent, with its 4f electrons held in the core, so their moment and levels are left out. Its PAW file is pslibrary's, regenerated with an added f projector that was set by agreement with VASP."], "caution": "Some of these results are doubtful; see the notes after them.", "structure": {"cell": {"a": 5.379, "c": 3.835}, "sites": [["Nd", "2a", 0, 0, 0], ["B", "4h", 0.1378, 0.6378, 0.5], ["C", "4h", 0.3391, 0.8391, 0.5]], "relaxed_in": "r²SCAN", "starting_structure": "a measured one from the Crystallography Open Database"}, "values": {"seebeck_coefficient_microvolt_per_K": null}, "ground_state": {"method": "r²SCAN", "program": "our DFT code", "energy_above_hull_meV_per_atom": 0, "magnetic_order_without_4f_moments": "none"}, "notes_on_the_results": {"notes": ["The interpolation misses further points by about 17 meV, which is more than our check allows. So the figures are only a guide, and aren't counted as this crystal's values.", "The bands are r²SCAN's, corrected by a fit to HSE06's own levels at 64 k-points. Near the edges the fit misses a point that is left out of it by about 2 meV, on average.", "The bands have an overlap of 2.14 eV, against an overlap of 1.94 eV in r²SCAN. A narrow gap or an overlap can change much with the method, and these results with it. The 4f electrons of Nd are held in the core. That leaves out their moments, which would scatter the carriers, and their levels, which may lie in the gap and trap them.", "Within 0.3 eV of their bottom, the conduction bands have minima at R (2 valleys). Valleys with a barrier of under 15 meV between them count as one.", "These bands leave out spin–orbit coupling, which our DFT code can't give with the PAW files that we made to hold 4f in the core. It would change the coefficient wherever it splits or moves a band's edge. In VASP's r²SCAN, the bands have an overlap of 1.90 eV with it, and an overlap of 1.90 eV without.", "BoltzTraP2 interpolated the bands from 777 k-points that symmetry leaves distinct, and misses further points in and around the overlap by about 17 meV.", "If the real crystal has a gap, even HSE06 may leave it too narrow or closed, since the structure was relaxed without one, which can move the bonds that set it.", "The undoped crystal's own electrons and holes change the coefficient by 10 μV/K or more up to 10²¹ per cm³ at 300 K, up to 10²¹ at 600 K and up to 10²¹ at 900 K, and the second set's often at heavier doping and lower temperature too. Those values hang on the overlap, and on giving electrons and holes the same relaxation time.", "The undoped values hang on the overlap, and the coefficient above all on the assumption that electrons and holes have the same relaxation time. At 300, 600 and 900 K the two sets disagree even in its sign, so the bands alone don't settle it.", "The highest power factor is sought among the dopings of 10¹⁷ to 10²¹ per cm³ that give the coefficient the carriers' own sign, and leave the Fermi level within 0.5 eV of the overlap. At 300, 600 and 900 K it is still rising at one of those limits. At 300, 600 and 900 K its coefficient is under 100 μV/K in size, so the carriers' own conduction of heat would leave a poor thermoelectric."]}, "run_times": {"this_property": ["Our DFT code, r²SCAN single point with band energies, 4 runs (10 atoms, 448 k-points): from 11 s (bands at 16 k-points) to 15 s (bands at 26 k-points) on 4 vCPUs (Intel Xeon), summing to 50 s.", "Our DFT code, r²SCAN single point with band energies, 3 runs (10 atoms, 448 k-points): from 5 s (bands at 237 k-points) to 10 s (bands at 255 k-points) on 16 vCPUs, summing to 22 s.", "Gaussian-process model of a hybrid's correction to the bands, 3 runs: 1 to 2 s each on 4 vCPUs, summing to 4 s.", "Our DFT code, HSE06 single point with band energies, 2 runs (10 atoms, 64 k-points, light settings): 81 s (bands at 20 k-points) and 2.2 min (bands at 28 k-points) on 16 vCPUs (Intel Xeon).", "BoltzTraP2, band interpolation and Boltzmann transport (10 atoms, 9 bands, 777 irreducible k-points): 26 s on 4 vCPUs (Intel Xeon).", "BoltzTraP2, band interpolation and search for valleys (10 atoms, 9 bands, 777 irreducible k-points): 21 s on 4 vCPUs (Intel Xeon).", "Together these used 69 vCPU-minutes."]}}